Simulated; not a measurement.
{"formula": "Sc2MoRu5B2", "space_group": "P4/mbm", "property": "orbital make-up of the electronic states", "method": {"name": "r²SCAN, with Löwdin's projections of the states", "program": "our DFT code", "known_error": "In our tests on 61 crystals, our DFT code and VASP agreed within 0.05 eV on a centre and 1 point on a share nine times in ten, but another choice of orbitals often changes a share by 10 to 60% of itself, and typically moves a centre by 0.1 eV, or by 0.3 for an early metal's d and 0.7 for a metal's p."}, "notes": ["Our DFT code projects the states on free atoms' orbitals, made orthogonal by Löwdin's method, and our own script averages over energy, so counts and shares are approximate.", "A shell's centre is the mean energy of the middle 80% of its filled states, over all its element's atoms, and its marks are the means around their 10% and 90% points. Its count includes its share of the bonds, so a formally empty shell has one too.", "Energies are from the Fermi level, and states are counted down to −12 eV, or −17 for Sc 3d, Mo 4d and B 2p. A shell may have gaps between its marks, so its centre is a mean and needn't be a level. Weight in a distant band can pull a mark far out, and the centre too.", "Densities of states are of both spins, and are converged to about 5%, except beside narrow peaks and in dips. Those at the Fermi level are averaged over about 0.1 eV, so beside a steep edge they take in its tail.", "The rest of the states lies in shells that aren't named, such as most elements' outer s, or in no orbital, as between the atoms. Most metals' empty p shells aren't projected on, so their neighbours' counts and shares take in part of that weight.", "The d shell of Sc is wide enough to take in part of the neighbours' states, so its weight in the filled states and at the Fermi level can be too high."], "structure": {"cell": {"a": 9.384, "c": 3.028}, "sites": [["Sc", "4g", 0.1743, 0.6743, 0], ["Mo", "2a", 0, 0, 0], ["Ru", "2c", 0, 0.5, 0.5], ["Ru", "8j", 0.0713, 0.2147, 0.5], ["B", "4g", 0.3791, 0.8791, 0]], "relaxed_in": "r²SCAN", "starting_structure": "a calculated one from the Alexandria database"}, "values": {"filled_shells": {"Sc 3d": {"electrons_per_atom": 1.8, "centre_eV": -2.17, "lower_mark_eV": -5.0, "upper_mark_eV": -0.5}, "Mo 4d": {"electrons_per_atom": 5.0, "centre_eV": -3.22, "lower_mark_eV": -5.0, "upper_mark_eV": -1.1}, "Ru 4d": {"electrons_per_atom": 7.3, "centre_eV": -2.6, "lower_mark_eV": -5.1, "upper_mark_eV": -0.7}, "B 2p": {"electrons_per_atom": 2.4, "centre_eV": -3.97, "lower_mark_eV": -5.7, "upper_mark_eV": -1.2}}, "states_at_the_fermi_level_per_eV_per_atom": 0.57, "mean_states_per_eV_per_atom_in_ranges_from_the_fermi_level": {"−1.5 to 0 eV": 1.0, "−0.3 to 0 eV": 0.67, "0 to 0.3 eV": 0.42, "0 to 1.5 eV": 0.41}, "shares_at_the_fermi_level_percent": {"Ru 4d": 61, "Sc 3d": 12, "B 2p": 7, "Mo 4d": 7, "the rest": 13}, "states_at_the_fermi_level_per_eV_per_atom_of_its_element": {"Sc 3d": 0.33, "Mo 4d": 0.41, "Ru 4d": 0.7, "B 2p": 0.21}}, "ground_state": {"method": "r²SCAN", "program": "our DFT code", "energy_above_hull_meV_per_atom": 0, "magnetic_order": "none"}, "notes_on_the_results": {"notes": ["Within 1.5 eV of the Fermi level the density of states, per eV and atom and averaged over about 0.1 eV, is highest (1.37) at −1.45 eV. It stays above half of that from −2.12 to −0.18 eV, which reaches beyond those 1.5 eV. Within 1.5 eV of the Fermi level it is lowest (0.18) at +1.00 eV."]}, "run_times": {"this_property": ["Our DFT code, r²SCAN single point with density of states (20 atoms, 192 k-points, 1,078-point k-mesh for the density of states): 39 s on 16 vCPUs (AMD EPYC)."]}}